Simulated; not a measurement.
{"formula": "NiMn3Cr2(PO4)6", "space_group": "P1", "property": "band gap and magnetic moments under pressure", "method": {"name": "r²SCAN+U (U = 2.4 eV on Ni, 1.7 eV on Mn and 1 eV on Cr), from cells of slightly less and more volume with the shape and atoms relaxed, at 0 K", "program": "dft", "known_error": "In our tests of r²SCAN on nine mostly stiff crystals without moments, the gap's dE/d ln V was on average 1.0 eV from the measured one and its dE/dP 7 meV per GPa, though a soft crystal's error per GPa can be many times that, and those tests say nothing of a magnet's slopes."}, "notes": ["The remaining notes are on the crystal's structure and ground state.", "In our tests on oxides, the gap in r²SCAN with a U missed measured ones by 0.5 eV on average, and was about as often too wide as too narrow.", "r²SCAN+U can choose the wrong magnetic order, or give one to a crystal that really has none.", "With a U, an order of the d orbitals can distort a crystal far more than it really does."], "caution": "The crystal's structure or ground state is in some doubt; see the notes after the results.", "structure": {"cell": {"a": 8.215, "b": 8.224, "c": 8.322, "alpha": 61.98, "beta": 62.04, "gamma": 62}, "sites": [["Ni", "1a", 0, 0, 0], ["Mn", "1a", 0.2072, 0.218, 0.2167], ["Mn", "1a", 0.4994, 0.5037, 0.4994], ["Mn", "1a", 0.7174, 0.7071, 0.7177], ["Cr", "1a", 0.3595, 0.3555, 0.3595], ["Cr", "1a", 0.8554, 0.8596, 0.8581], ["P", "1a", 0.1077, 0.4059, 0.8055], ["P", "1a", 0.3161, 0.8979, 0.6128], ["P", "1a", 0.402, 0.8156, 0.112], ["P", "1a", 0.6058, 0.3118, 0.9034], ["P", "1a", 0.8091, 0.1065, 0.4072], ["P", "1a", 0.9026, 0.6097, 0.3069], ["O", "1a", 0.0478, 0.2494, 0.8293], ["O", "1a", 0.1071, 0.4433, 0.2982], ["O", "1a", 0.1095, 0.9114, 0.7568], ["O", "1a", 0.1769, 0.377, 0.9564], ["O", "1a", 0.2508, 0.8371, 0.0467], ["O", "1a", 0.2682, 0.4315, 0.5973], ["O", "1a", 0.3137, 0.1022, 0.4624], ["O", "1a", 0.3516, 0.9743, 0.1874], ["O", "1a", 0.3643, 0.7465, 0.5252], ["O", "1a", 0.4246, 0.6051, 0.2722], ["O", "1a", 0.4467, 0.2975, 0.1073], ["O", "1a", 0.4692, 0.8382, 0.6992], ["O", "1a", 0.5313, 0.3696, 0.7404], ["O", "1a", 0.6004, 0.2714, 0.4283], ["O", "1a", 0.6093, 0.8003, 0.9661], ["O", "1a", 0.6838, 0.4601, 0.874], ["O", "1a", 0.7417, 0.5319, 0.3584], ["O", "1a", 0.7551, 0.1066, 0.9141], ["O", "1a", 0.7852, 0.9545, 0.6138], ["O", "1a", 0.8359, 0.0489, 0.25], ["O", "1a", 0.8714, 0.6846, 0.4542], ["O", "1a", 0.9178, 0.7546, 0.102], ["O", "1a", 0.9477, 0.6138, 0.7863], ["O", "1a", 0.9657, 0.1756, 0.3758]], "relaxed_in": "r²SCAN+U (U = 2.4 eV on Ni, 1.7 eV on Mn and 1 eV on Cr)", "starting_structure": "a calculated one from the Alexandria database"}, "values": {"gap_slope_with_pressure_meV_per_GPa": null, "gap_slope_with_log_volume_eV": null, "least_direct_gap_slope_with_log_volume_eV": null, "log_moment_slope_with_log_volume": null, "hydrostatic_bulk_modulus_GPa": null}, "ground_state": {"method": "r²SCAN+U", "program": "dft", "energy_above_hull_meV_per_atom": 86, "band_gap_eV": 0.77, "magnetic_order": "ferrimagnetic", "kind_of_order_is_decided_in_this_method": false}, "notes_on_the_results": {"notes": ["Under pressure the cell's shape doesn't follow smoothly, so the numbers that follow may be far off, and don't count as results. With 2% less and more volume (steps of 0.02 in ln V), and the shape and atoms relaxed, in the same magnetic order, the pressure changes by +3.08 and −2.87 GPa, which is a bulk modulus of 149 GPa. Each 1% of volume changes a by 0.36%, b by 0.31% and c by 0.48%, and the angles too. The r²SCAN+U gap changes by +43 meV when squeezed and by −21 meV when stretched. Those make no single slope. The squeezed side alone gives a dE/d ln V of −2.17 eV and the stretched side −1.07, and neither counts as a result. The least direct gap changes by +41 meV when squeezed and by −16 meV when stretched. Those make no single slope. The squeezed side alone gives a dE/d ln V of −2.03 eV and the stretched side −0.80, and neither counts as a result. The integral of the spin density's size, which is 0.55 μB per atom, changes by −0.55% when squeezed and by +0.60% when stretched, so d ln m/d ln V is 0.29. The net moment doesn't change.", "The remaining notes are on the crystal's structure and ground state.", "The crystal's relaxation began in space group R3 with 36 atoms in the primitive cell, and didn't keep that symmetry.", "The magnetic order is undecided, since the lowest states are too close to rank with confidence.", "The gap depends on the order: in r²SCAN+U and on the same k-points, another state, with opposed spins and no net moment, has a gap that is 0.19 eV wider."]}, "run_times": {"this_property": ["r²SCAN+U relaxation in a fixed cell, 11 runs (36 atoms, 120 k-points, spin-polarised): from 1.9 min (1 step) to 13 min (11 steps) on 16 vCPUs, summing to 86 min.", "r²SCAN+U single point with band energies, 3 runs (36 atoms, 120 k-points, bands at 52 k-points, spin-polarised): 88 s to 2.1 min each on 16 vCPUs (AMD EPYC), summing to 5.4 min.", "Together these used 24 vCPU-hours."]}}